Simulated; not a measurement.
{"formula": "Ag6SiO4(SO4)", "space_group": "I4_1/amd", "property": "core-level shift in X-ray photoemission", "of": {"line": "S 2p", "reference": "2H-TaS₂, in space group 194"}, "method": {"name": "r²SCAN without spin–orbit coupling, with a core electron taken out of one atom in a supercell of 128 atoms, and the valence electrons relaxed (ΔSCF). Our own script subtracts the reference crystal's result", "program": "VASP 6.6.1", "known_error": "In our tests on 16 lines of oxides with a gap, 11 shifts were 0.4 to 1.5 eV above the measured ones, by 1.1 on average, and the others, which were Ti's and those of the narrow-gap Bi₂O₂Se, were up to 0.8 below them."}, "notes": ["Counted from the valence band's top, as the known error's measurements of such crystals are too, a shift tells as much of that top as of the atom's charge. Counted from the Fermi level, as most spectra are, the line would lie higher by up to that top's real distance from the conduction band. The top is r²SCAN's, whose error differs between kinds of state, so a small shift between two crystals with unlike tops may be the functional's.", "A positive shift is a higher binding energy than the reference's. The initial-state part is from the level's depth in the ground state, and the screening part is positive where the hole is screened less well than in the reference. Satellites, vibrations and surfaces are left out.", "The level's depth is from the crystal's own cell, and the screening part from two runs of the supercell with the same settings, with the hole and without. There the hole's atom is a species of its own, and the others may have softer PAW files.", "The reference was calculated at its measured structure.", "The remaining notes are on the crystal's structure and ground state.", "r²SCAN puts Cu's and Ag's filled d levels too high, so such a compound's gap is typically 0.8 to 1.5 eV too narrow, and can close."], "caution": "Some of these results are doubtful; see the notes after them.", "structure": {"origin_choice": 2, "cell": {"a": 6.934, "c": 18.055}, "sites": [["Ag", "8e", 0, 0.25, 0.1095], ["Ag", "16f", 0.2067, 0, 0], ["Si", "4a", 0, 0.75, 0.125], ["S", "4b", 0, 0.25, 0.375], ["O", "16h", 0, 0.0543, 0.8237], ["O", "16h", 0, 0.0749, 0.4224]], "relaxed_in": "r²SCAN", "starting_structure": "a measured one from the Crystallography Open Database"}, "values": {"binding_energy_from_the_valence_band_top_eV": 168.06, "binding_energy_shift_eV": 7.25, "initial_state_part_eV": 5.71, "screening_part_eV": 1.54, "counted_from": "the valence band's top", "reference_counted_from": "the Fermi level"}, "ground_state": {"method": "r²SCAN", "program": "our DFT code", "energy_above_hull_meV_per_atom": 0, "magnetic_order": "none"}, "notes_on_the_results": {"notes": ["The permittivity couldn't be calculated, so the supercell is left charged, with no correction for that. The energies may be too low by 0.1 to 0.3 eV.", "Where S is bonded to oxygen or fluorine, as here, its line is less sure than usual. In our test of a sulfate, a second code's shift was 0.85 eV smaller than VASP's."]}, "run_times": {"this_property": ["VASP, r²SCAN ground state with its core levels, 2 runs: 26 s (6 atoms, 900 k-points) and 5.9 min (32 atoms, 200 k-points) on 16 vCPUs.", "VASP, r²SCAN ΔSCF core-level binding energy from a ground state and a core-hole run, 2 runs: 13 min (54 atoms, 48 k-points) and 20 min (128 atoms, 8 k-points) on 16 vCPUs.", "Together these used 10 vCPU-hours.", "Its runs, timed or not, include those on its reference."]}}